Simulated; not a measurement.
{"material": "amorphous SiO₂/largely crystalline HfO₂ with an oxide layer of 75% Li and 25% Ga", "family": "dipole layers between amorphous silica and largely crystalline hafnia", "design": {"dopant": "Li", "codopant": "Ga", "share": 25}, "added_cations_1e14_per_cm2": {"Ga": 1.81, "Li": 5.44}, "method": "Learned potentials made this structure. NEP89 quenched the two films, and PET-MAD relaxed them, and then, with every mass set to 25 u, melted the middle of the stack at 5000 K, held it at 3200 K for 4.5 ps, cooled it to 1400 K in 9 ps and then to 100 K, and relaxed it. r²SCAN at 500 eV (PAW, Γ point, dipole correction) then relaxed it for up to 12 steps, towards 0.12 eV/Å. Atoms tagged 0 stayed where the potentials put them, and those tagged 2 moved as one body. The undoped stacks' and crystalline oxides' values were calculated beforehand in the DFT code, with the same PAW files. A threshold shift is the vacuum step of a blank, which is the same stack with a layer of HfO₂, less this stack's.", "check_against_measurements": "This method missed its check: for six elements, differences between mean shifts were 0.32 V off, where 0.25 was allowed and predicting no change gives 0.44. That supports a large change's direction, and not its size. The other quantities are unchecked. No measured shift was compared for Ga. No measured shift was compared for Li.", "limits": "There is no silicon channel, gate metal or fixed charge, and the layer was put at the interface by hand. The potentials have no explicit long-range electrostatics. PET-MAD's energies favour large dipoles more than r²SCAN's do, so it probably exaggerates differences between layers. The slab's free faces can set its gap. The melt's height is fixed by an assumed volume for each oxide, which the added thickness mostly repeats.", "note": "This is one small glass. Its step scatters from glass to glass by 0.6 to 1.2 V, depending on the layer, so only the mean of many is a prediction. A state's shares are as the DFT code divides it among the atoms, and another division would give other shares.", "zero_of_the_shifts": "The blank only adds HfO₂ to HfO₂, which should shift nothing, yet its vacuum step lies 0.26 ± 0.05 V from that of the stack with no layer, for an unknown cause. So the zero of these shifts is unsure by about that much, and those from the blank were mostly more negative than the measured ones.", "threshold_shift_of_all_cells_V": {"mean": -0.715, "standard_error": 0.075, "cells": 126, "mean_from_the_stack_with_no_layer": -0.449}, "r2SCAN": {"vacuum_step_hafnia_less_silica_eV": -1.214, "slab_gap_eV": 3.791, "highest_filled_state_shares": {"Si": 0.01, "O": 0.94, "Hf": 0.05, "Li": 0.0, "Ga": 0.0}, "lowest_empty_state_shares": {"Si": 0.01, "O": 0.43, "Hf": 0.53, "Li": 0.01, "Ga": 0.02}, "threshold_shift_V": -0.027, "largest_force_left_eV_per_angstrom": 0.113, "dopants": {"Ga": {"effective_coordination_number": 3.6, "oxygen_bond_angstrom": 1.832, "share_of_its_oxygens_on_Si": 0.75, "share_of_its_oxygens_on_Hf": 0.38}, "Li": {"effective_coordination_number": 3.15, "oxygen_bond_angstrom": 1.969, "share_of_its_oxygens_on_Si": 0.5, "share_of_its_oxygens_on_Hf": 0.8}}, "Si_O_Si_bridges": 41, "oxygens_on_one_Si": 14, "O_O_bonds": 0}, "structure_from_the_learned_potentials": {"cell_angstrom": [10.5, 10.5, 28.0], "elements": "Si Si O O O O Si Si O Si Si Si O O Si O O O O O Si Si Si O Si Si O O Si Si O Si O O O O O Si Si O O O O O O O O O O O Si O Si O O O Si O O O Si O O O O O O O O Si Si O O O O O Hf Hf Hf O O O Hf O O O O O Hf O Hf O Hf O O O O Hf O O Hf O Hf Hf Hf O O Hf Hf O Hf O O O O O Hf O O O O O Hf Hf Hf O Hf O Hf O O O O O O Hf O O O O O Hf O Hf Li Li Li O O Ga Li O Li O Li O Ga O", "tags": "11101110100010000010101010011111000100001110011001001010010111100110010111211111121212222121212112221222111211222212111221212112221111222222112111111111111111", "positions_angstrom": [[5.978, 9.434, 13.854], [8.063, 1.093, 9.358], [1.956, 5.721, 9.742], [2.651, 1.291, 7.381], [2.951, 2.702, 13.992], [7.104, 9.016, 12.768], [4.29, 7.578, 12.271], [8.625, 1.405, 6.271], [8.417, 6.725, 12.406], [2.862, 2.906, 7.311], [1.826, 6.92, 8.664], [10.411, 3.842, 6.222], [3.585, 4.366, 11.345], [6.499, 3.457, 7.544], [7.624, 4.631, 7.589], [4.256, 3.054, 6.39], [7.015, 5.874, 6.765], [8.949, 10.359, 5.849], [5.776, 6.891, 11.98], [7.37, 8.236, 5.723], [9.414, 0.742, 12.083], [3.783, 0.12, 7.418], [2.567, 4.244, 10.092], [3.461, 9.398, 6.387], [7.232, 7.673, 11.856], [7.291, 8.768, 8.929], [8.755, 1.414, 7.914], [2.294, 0.188, 14.191], [0.42, 3.224, 11.46], [8.003, 3.888, 10.406], [1.444, 3.067, 10.252], [5.97, 4.556, 14.934], [2.096, 7.242, 5.518], [6.136, 8.044, 8.039], [7.091, 1.838, 5.785], [1.414, 5.246, 14.762], [9.135, 4.276, 7.134], [0.604, 6.722, 6.005], [6.324, 7.329, 6.576], [3.176, 3.6, 8.77], [4.568, 8.764, 13.396], [10.126, 9.916, 12.664], [7.365, 2.452, 9.968], [7.843, 4.937, 9.152], [9.776, 2.42, 5.639], [7.524, 8.034, 10.33], [1.663, 8.354, 9.439], [1.421, 3.504, 6.804], [3.222, 7.095, 7.841], [9.532, 3.695, 10.803], [3.409, 7.758, 6.363], [8.639, 8.682, 7.97], [8.182, 5.274, 13.09], [4.869, 7.239, 5.854], [3.86, 8.212, 10.864], [10.0, 7.893, 5.74], [8.78, 8.806, 6.322], [2.359, 10.319, 11.175], [7.026, 10.352, 9.177], [7.374, 4.434, 11.856], [0.073, 4.329, 14.983], [5.666, 5.306, 16.329], [10.122, 4.811, 16.487], [5.224, 0.85, 7.194], [3.758, 9.966, 8.879], [0.243, 1.759, 12.18], [7.162, 5.501, 14.324], [0.204, 5.249, 5.385], [0.657, 6.54, 7.622], [2.877, 9.265, 10.073], [5.748, 2.313, 6.672], [9.114, 0.614, 10.49], [0.248, 2.729, 15.027], [3.586, 2.532, 18.945], [7.81, 2.47, 22.61], [4.86, 4.505, 13.813], [7.31, 6.115, 17.332], [2.51, 4.116, 18.454], [4.458, 7.622, 18.527], [3.298, 0.604, 16.783], [0.847, 2.683, 18.932], [2.561, 5.975, 22.604], [9.835, 7.992, 18.383], [10.252, 2.473, 22.553], [6.172, 2.383, 18.945], [7.812, 5.969, 22.605], [2.554, 9.474, 22.607], [10.206, 7.726, 20.596], [8.957, 7.722, 22.183], [3.466, 9.475, 18.858], [6.37, 9.47, 21.082], [8.952, 2.264, 18.283], [8.958, 0.719, 22.185], [0.959, 5.5, 18.834], [7.483, 4.217, 20.793], [6.085, 9.111, 18.597], [8.879, 9.862, 18.303], [3.704, 0.721, 22.183], [4.956, 0.72, 20.598], [7.485, 0.718, 20.797], [1.972, 1.85, 15.534], [4.957, 7.719, 20.596], [3.704, 7.723, 22.18], [3.707, 4.222, 22.184], [10.331, 0.844, 18.462], [5.862, 0.761, 17.066], [8.2, 1.435, 12.863], [1.121, 5.975, 21.077], [7.259, 9.639, 17.034], [3.652, 5.768, 18.527], [6.37, 5.969, 21.082], [7.484, 7.721, 20.795], [4.956, 4.22, 20.6], [10.208, 0.721, 20.597], [8.259, 7.842, 16.902], [10.253, 5.974, 22.55], [2.794, 4.59, 13.349], [6.261, 8.981, 15.369], [2.434, 3.48, 16.641], [2.234, 7.726, 20.788], [2.236, 0.724, 20.791], [0.848, 9.515, 18.984], [6.37, 2.467, 21.083], [7.238, 2.347, 17.275], [1.118, 9.475, 21.078], [7.806, 4.25, 17.537], [4.473, 0.87, 18.549], [10.248, 9.475, 22.552], [1.121, 2.474, 21.08], [2.559, 2.474, 22.608], [8.928, 6.166, 18.702], [8.053, 0.836, 15.967], [0.723, 7.902, 17.014], [9.433, 4.604, 13.808], [4.995, 9.47, 22.55], [8.958, 4.219, 22.18], [5.001, 2.47, 22.556], [5.003, 5.974, 22.556], [7.806, 9.47, 22.615], [2.235, 4.223, 20.793], [6.147, 6.282, 18.871], [9.772, 4.306, 18.449], [10.207, 4.22, 20.594], [2.143, 9.409, 17.289], [3.841, 1.217, 13.316], [5.364, 4.796, 11.96], [4.724, 0.151, 15.71], [0.789, 0.482, 16.783], [3.31, 6.645, 13.103], [7.304, 1.479, 14.395], [5.249, 4.441, 18.774], [3.588, 8.06, 16.712], [1.122, 6.153, 16.486], [5.709, 0.548, 13.945], [3.735, 7.508, 14.914], [6.636, 3.043, 15.264], [1.369, 10.456, 12.689], [1.068, 4.315, 12.393]]}, "structure_after_r2SCAN": {"cell_angstrom": [10.5, 10.5, 28.0], "elements": "Si Si O O O O Si Si O Si Si Si O O Si O O O O O Si Si Si O Si Si O O Si Si O Si O O O O O Si Si O O O O O O O O O O O Si O Si O O O Si O O O Si O O O O O O O O Si Si O O O O O Hf Hf Hf O O O Hf O O O O O Hf O Hf O Hf O O O O Hf O O Hf O Hf Hf Hf O O Hf Hf O Hf O O O O O Hf O O O O O Hf Hf Hf O Hf O Hf O O O O O O Hf O O O O O Hf O Hf Li Li Li O O Ga Li O Li O Li O Ga O", "tags": "11101110100010000010101010011111000100001110011001001010010111100110010111211111121212222121212112221222111211222212111221212112221111222222112111111111111111", "positions_angstrom": [[5.802, 9.459, 13.745], [8.046, 1.1, 9.348], [1.914, 5.717, 9.731], [2.651, 1.291, 7.381], [2.835, 2.68, 13.887], [6.987, 9.03, 12.727], [4.203, 7.553, 12.169], [8.625, 1.405, 6.271], [8.326, 6.755, 12.414], [2.862, 2.906, 7.311], [1.826, 6.92, 8.664], [10.411, 3.842, 6.222], [3.51, 4.343, 11.308], [6.499, 3.457, 7.544], [7.624, 4.631, 7.589], [4.256, 3.054, 6.39], [7.015, 5.874, 6.765], [8.949, 10.359, 5.849], [5.702, 6.88, 11.932], [7.37, 8.236, 5.723], [9.367, 0.734, 12.058], [3.783, 0.12, 7.418], [2.498, 4.228, 10.062], [3.461, 9.398, 6.387], [7.148, 7.682, 11.835], [7.291, 8.768, 8.929], [8.755, 1.414, 7.914], [2.204, 0.129, 14.148], [0.37, 3.181, 11.409], [7.957, 3.871, 10.393], [1.384, 3.038, 10.187], [5.818, 4.538, 14.824], [2.096, 7.242, 5.518], [6.136, 8.044, 8.039], [7.091, 1.838, 5.785], [1.321, 5.269, 14.676], [9.135, 4.276, 7.134], [0.604, 6.722, 6.005], [6.324, 7.329, 6.576], [3.176, 3.6, 8.77], [4.415, 8.811, 13.211], [10.042, 9.889, 12.631], [7.309, 2.442, 9.947], [7.843, 4.937, 9.152], [9.776, 2.42, 5.639], [7.503, 8.028, 10.323], [1.611, 8.374, 9.379], [1.421, 3.504, 6.804], [3.222, 7.095, 7.841], [9.474, 3.624, 10.769], [3.409, 7.758, 6.363], [8.639, 8.682, 7.97], [8.072, 5.302, 13.068], [4.869, 7.239, 5.854], [3.796, 8.12, 10.733], [10.0, 7.893, 5.74], [8.78, 8.806, 6.322], [2.339, 10.266, 11.165], [7.026, 10.352, 9.177], [7.314, 4.443, 11.82], [-0.024, 4.36, 14.904], [5.41, 5.238, 16.215], [10.029, 4.831, 16.402], [5.224, 0.85, 7.194], [3.758, 9.966, 8.879], [0.216, 1.726, 12.153], [7.042, 5.503, 14.304], [0.204, 5.249, 5.385], [0.657, 6.54, 7.622], [2.841, 9.246, 10.026], [5.748, 2.313, 6.672], [9.111, 0.624, 10.459], [0.1, 2.757, 14.9], [3.267, 2.531, 18.852], [7.488, 2.495, 22.455], [4.764, 4.499, 13.658], [7.048, 6.123, 17.184], [2.229, 4.129, 18.331], [4.16, 7.641, 18.382], [3.058, 0.624, 16.669], [0.552, 2.71, 18.774], [2.239, 6.0, 22.449], [9.559, 7.998, 18.222], [9.93, 2.498, 22.398], [5.856, 2.464, 18.777], [7.49, 5.994, 22.45], [2.232, 9.499, 22.452], [9.884, 7.75, 20.441], [8.635, 7.747, 22.028], [3.166, 9.487, 18.715], [6.048, 9.495, 20.928], [8.646, 2.278, 18.21], [8.636, 0.744, 22.03], [0.676, 5.55, 18.73], [7.161, 4.241, 20.638], [5.793, 9.159, 18.489], [8.606, 9.872, 18.176], [3.382, 0.746, 22.028], [4.634, 0.745, 20.443], [7.163, 0.742, 20.642], [1.802, 1.857, 15.415], [4.635, 7.744, 20.441], [3.382, 7.748, 22.025], [3.385, 4.247, 22.03], [10.042, 0.865, 18.306], [5.612, 0.786, 16.931], [8.139, 1.43, 12.806], [0.799, 6.0, 20.922], [6.99, 9.667, 16.932], [3.349, 5.801, 18.377], [6.048, 5.994, 20.927], [7.162, 7.746, 20.64], [4.634, 4.245, 20.445], [9.886, 0.746, 20.442], [7.972, 7.86, 16.768], [9.931, 5.999, 22.395], [2.7, 4.587, 13.285], [5.979, 8.997, 15.269], [2.264, 3.465, 16.526], [1.912, 7.75, 20.634], [1.914, 0.749, 20.636], [0.556, 9.54, 18.826], [6.048, 2.492, 20.928], [6.981, 2.376, 17.149], [0.796, 9.499, 20.923], [7.635, 4.268, 17.27], [4.196, 0.903, 18.406], [9.926, 9.499, 22.397], [0.799, 2.498, 20.925], [2.237, 2.499, 22.454], [8.631, 6.175, 18.55], [7.845, 0.835, 15.884], [0.44, 7.94, 16.854], [9.348, 4.664, 13.74], [4.673, 9.495, 22.395], [8.636, 4.243, 22.025], [4.679, 2.495, 22.402], [4.681, 5.999, 22.401], [7.484, 9.495, 22.46], [1.913, 4.248, 20.638], [5.857, 6.298, 18.703], [9.502, 4.326, 18.31], [9.885, 4.244, 20.44], [1.864, 9.439, 17.143], [3.709, 1.206, 13.173], [5.285, 4.782, 11.842], [4.481, 0.165, 15.577], [0.54, 0.526, 16.641], [3.204, 6.649, 13.01], [7.157, 1.473, 14.288], [4.954, 4.479, 18.598], [3.303, 8.079, 16.557], [0.989, 6.218, 16.387], [5.564, 0.574, 13.8], [3.409, 7.642, 14.736], [6.456, 3.024, 15.115], [1.292, 10.392, 12.64], [0.988, 4.312, 12.31]]}, "run_times": ["melt and quench of 2 cells with the learned potential PET-MAD, 64 runs (158 atoms): 2,067 to 6,569 s each on 4 vCPUs (AMD EPYC, Intel Xeon).", "r²SCAN relaxation, 126 runs (158 atoms): 96 to 869 s each on 16 vCPUs (AMD EPYC, Intel Xeon).", "HSE06 single point, 4 runs (158 atoms): 362 to 880 s each on 16 vCPUs (AMD EPYC, Intel Xeon)."]}